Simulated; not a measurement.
{"formula": "HgCdS2", "space_group": "Pna2_1", "property": "point defect", "of": {"defect": "F on S's site", "site": ["S", "4a", 0.0821, 0.6237, 0.6261]}, "method": {"name": "HSE06 supercell at one k-point, with the atoms held where r²SCAN+rVV10 left them after a search in PBEsol, and corrected for its size", "program": "VASP 6.6.1, with our DFT code for the band gap and the permittivities, and pydefect 0.10.1 for the correction"}, "notes": ["Charges from +1 to −1 were calculated, in a supercell of 48 atoms whose images lie 9.9 Å apart. There, at one mean-value k-point, away from Γ, VASP relaxed eleven defect structures with PBEsol, and then, with r²SCAN+rVV10, the best at each charge that the defect held. A relaxation stops, often at its first step in the second functional, once it is predicted to gain under 4 meV more in the first or 8 meV in the second, and that gain is counted. One that runs out of steps may have up to 50 meV left. The size correction (after Kumagai and Oba) uses a static permittivity of 12.5 to 13.8 by axis. Of two sites it is on the one that is lowest at a charge of +1, by 0.01 eV in PBEsol. Its other charges were started only there, and on another site its levels may differ.", "Only the nearest neighbours are listed, so longer bonds may be left out.", "A shallow level's depth isn't the hybrid's own, since the model takes its mass and permittivity from the study in r²SCAN.", "The remaining notes are on the crystal's structure and ground state.", "Without spin–orbit coupling, a narrow gap in r²SCAN+rVV10 of a compound of Sb, Te, Hg or Tl can be too wide as well as too narrow."], "structure": {"cell": {"a": 7.2, "b": 8.304, "c": 6.777}, "sites": [["Hg", "4a", 0.0834, 0.1245, 0], ["Cd", "4a", 0.0838, 0.6245, 0.0002], ["S", "4a", 0.0821, 0.6237, 0.6261], ["S", "4a", 0.0844, 0.1269, 0.6224]], "relaxed_in": "r²SCAN+rVV10", "starting_structure": "a calculated one from the Alexandria database"}, "values": {"host_band_gap_eV": 1.32, "stable_charges": [1, 0], "transition_levels": [{"charges": "+1/0", "above_valence_band_eV": 1.32, "below_conduction_band_eV": 0.0, "kind": "shallow donor"}]}, "ground_state": {"method": "r²SCAN+rVV10", "program": "our DFT code", "energy_above_hull_meV_per_atom": 25, "magnetic_order": "none"}, "notes_on_the_results": {"notes": ["VASP then ran HSE06 on three of the defect's structures and on the perfect cell, with the atoms held. Those are the states that were stable in r²SCAN or might become so, and the hybrid hasn't tested any other charge. The valence-band top is the perfect cell's highest level, moved by r²SCAN's step from its k-point to the true top, and the gap of 1.3 eV is HSE06's by our DFT code. These values leave out spin–orbit coupling, which narrows the ground state's gap by 0.03 eV.", "As the Fermi level rises through the gap, the defect's charge goes from +1 to 0. (+1/0) is shallow: no deeper state of its electron was found, and a hydrogen-like model with a calculated band mass of 0.11 free-electron masses binds it by under 0.01 eV. No negative state was found to be stable in the gap (though the crossing (+1/−1) lies only 0.23 eV inside the conduction band).", "Counting from the valence-band top, the study from r²SCAN+rVV10's energies, in the same gap, has (+1/−1) at 1.27 eV.", "At a charge of +1, it has 2 Cd at 2.21 Å, where S had 2 Cd at 2.53 Å and 2 Hg at 2.55 Å (of which 2 Hg are now 3.31 to 3.37 Å away), and lies 0.5 Å off the site."], "on_the_method": {"known_error": "Twenty donors' levels were 0.13 eV from measured ones on average, but the eight deeper than 0.1 eV were 0.3 off and the worst 1.2."}}, "run_times": {"this_property": ["Our DFT code, r²SCAN single point, 2 runs (16 atoms): 27 s (36 k-points) and 38 s (96 k-points) on 4 vCPUs (AMD EPYC).", "Our DFT code, r²SCAN single point with band energies (16 atoms, 72 k-points, bands at 93 k-points): 34 s on 16 vCPUs (AMD EPYC).", "Our DFT code, r²SCAN single point with band energies (16 atoms, 72 k-points, bands at 4 k-points): 43 s on 4 vCPUs (AMD EPYC).", "Our DFT code, HSE06 single point (16 atoms, 54 k-points): 2.0 min on 32 vCPUs (AMD EPYC).", "Our DFT code, r²SCAN single point with band energies (16 atoms, 54 k-points, bands at 4 k-points): 18 s on 4 vCPUs (AMD EPYC).", "Our DFT code, r²SCAN DFPT Γ-point phonons, permittivity and Born charges with their ground state (16 atoms, 96 k-points, further k-points of its own for the field's response): 5.4 min on 16 vCPUs (AMD EPYC).", "pydefect, finite-size charge corrections, 12 runs: 2 to 3 s each on 4 vCPUs (AMD EPYC), summing to 27 s.", "Its runs, timed or not, include those on the perfect crystal, and the semilocal search for the defect's structures."]}}